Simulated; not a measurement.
{"defect": "a dangling bond on Si, backed by three O", "passivant": "H", "place": "3.6 Å into the amorphous SiO₂ from interface 2, strained Si₀.₇₅Ge₀.₂₅(001) under SiO₂", "stack": "SiO₂ on strained Si₀.₇₅Ge₀.₂₅(001)", "series": ["one dangling bond's passivants (at H113, a dangling bond on Si, backed by three O) in a stack of SiO₂ on strained Si₀.₇₅Ge₀.₂₅(001), by the passivant", "H on the dangling bonds in a stack of SiO₂ on strained Si₀.₇₅Ge₀.₂₅(001)", "H, at the dangling bond that H113 leaves in a stack of SiO₂ on Si(001) (model 3), and in stacks of the same bonding, by the channel's share of Ge"], "model": "The clean cell has 208 atoms and is 10.9 × 10.9 Å in the plane. It repeats 18 Å of Si₀.₇₅Ge₀.₂₅ and 12 Å of amorphous SiO₂, with no vacuum. In the plane the Si₀.₇₅Ge₀.₂₅ has r²SCAN's lattice constant of Si (a = 5.444 Å). The alloy is ordered, but its atoms that bond to the film's anions are all Si, and so are those that bear H. Its band edges are those of a 16-atom cell of another order, which in r²SCAN lay within 0.06 eV (about 10% of the gap) of the mean of six random 64-atom ones. The film is one small, fully bonded network of about 2.2 g/cm³, which stands in for the glass. The channel's atoms with one, two and three bonds to O number 2, 5 and 2 at interface 1, and 2, 5 and 0 at interface 2. The cell has the bonds of a model of SiO₂ on Si(001). That is one of 48 networks that were annealed by switching bonds under a model of springs, with six H atoms on chosen sorts of site. The learned potential PET-MAD relaxed the lowest, and r²SCAN chose among eight for a low energy, a clean gap, a small field in the channel and a usual density. The cell was aged until 47 anneals and pushes with PET-MAD proposed nothing that r²SCAN put 0.01 eV lower. r²SCAN then relaxed its atoms and its period. A real interface has many local structures, and this is only one. The disorder of so small a cell leaves a built-in field of about 0.5 V/nm in the film, in HSE06, which shifts its levels with depth. The alloy's order has two planes of pure Si and two of half Ge in turn, which a trend with depth will follow. The three planes beside interface 2 have no Ge.", "method": "Plane-wave PAW DFT in our DFT code, with waves that fade out about a cutoff of 510 eV and end at 561, the one k-point (¼, ¼, ¼) and 0.01 eV of Gaussian smearing. The meta-GGA r²SCAN and the screened hybrid HSE06 each relaxed all the atoms, at a fixed lattice. The learned potential PET-MAD, which knows no charge, relaxed 12 starts of the bare defect and 13 with the passivant, and proposed their forms. Rough neutral single points, and then the relaxed states' orbitals, suggested which charges could be stable with the Fermi level between about -1.6 and 2.5 eV on HSE06's scale below. No charge past ±4 was tried, nor past ±2 in a cell that differs from the clean one only by an O atom or an added H. r²SCAN relaxed the likeliest forms, and any that were built by rule, with the charge +1, 0 or −1 when bare and 0 with the passivant. In each charge that the passivated one held, it also relaxed any new form among the lowest two that another learned potential found from those forms and 32 or more distortions. HSE06 relaxed the lowest of them, and further starts. Each charge's lowest state was then solved again with a free spin and a search for lower electronic states. A charge counts only if it stays at the defect, and its periodic images are removed by this study's own solution of Komsa and Pasquarello's model for layered dielectrics. The single points are only of the charges that HSE06 holds. So small a cell can't show a shallow level. A layer's band edges are calculated apart, in the same functional on a k-mesh, and lined up by the potential at its inner atoms. They are the bulk material's, and lack a thin layer's confinement, though a monolayer's are those of the lone sheet. A crystal's have r²SCAN's shift from spin–orbit coupling, which nothing else has, and a glass's lie in the tails of its bands. No energy has vibrations or temperature.", "known_errors": "Against 10 measured activation energies of H₂'s reaction with dangling bonds and of the H's loss, with zero-point terms, HSE06 was 0.35 eV off on average (16% of their size). That missed our marks, but beat predicting no change between like cases. The others' mean misses were: HISS 0.36 eV (17%), r²SCAN 0.39 eV (18%). At the Si and Ge of a channel, its barriers counted from H₂ in the gas were on average 0.33 eV too low (21%), and its energies to free an H atom 0.48 eV too high (18%). Some of the measured barriers count from H₂ dissolved in the oxide, which could move that first error by 0.1 eV (6%) either way. Those are all in Si, SiGe, SiC or SiO₂, and no other material's, passivant's or step's energy was checked. r²SCAN's anharmonic X–H stretches were on average 2.6% from 12 measured ones, some of them on free surfaces. That failed our check, as it did no better between like cases than predicting no change. Against 10 measured levels of dangling bonds at Si and SiC under SiO₂, HSE06 was 0.58 eV off on average (28% of the gap). That failed our check, as it did no better between like cases than predicting no change. On Si its +1/0 levels were on average 0.31 eV too low (28%), and its 0/−1 levels 0.13 eV too high (12%). On SiC those of a C adatom over a second-layer C, which may not be the measured centre, were 2.01 eV too high (62%). Against 46 measured levels of main-group defects in bulk crystals, placed in the middle of such stacks' channels, HSE06 gave a value for 43, and was 0.13 eV off on average (7% of the gap). That missed our marks, but beat predicting no change between like cases. Against 24 measured levels of transition metals placed likewise, HSE06 was 0.18 eV off on average (13% of the gap). That passed our check. Against 9 measured levels in insulators, which are less surely assigned, HSE06 gave a value for 7, and was 0.54 eV off on average (8% of the insulator's calculated gap), mostly too low. That missed our marks, but beat predicting no change between like cases. Against 36 measured valence offsets at insulators, HSE06 was 0.73 eV off on average (36% of their size), mostly too low. That missed our marks, but beat predicting no change between like cases. HSE06's isotropic hyperfine couplings were a median of 22% from 9 measured ones. That missed our marks, but beat predicting no change between like cases. A 4×4 k-mesh moved r²SCAN's formation energies of seven defects by up to 0.03 eV (about 1%) in a stack on Si that is 12 Å wide, and a Si vacancy's by 0.18 eV (about 5%) in one of 11 Å. The search for forms had one round unless the method says two, and it can miss a lower one, above all in a glass. After one round, a harder search put some charge over 0.1 eV lower in r²SCAN in 18 of 70 random defects, by 0.55 eV on average (19% of those formation energies) and up to 1.3. After two, a third round did so in 8 of 50 others, by 0.47 eV on average (23% of those formation energies) and up to 1.0. A state with fewer than two unpaired electrons had our DFT code's light search for lower electronic states, and its standard one lowered none of 180 such states. In 139 defects, VASP's r²SCAN levels on the same structures differed by 0.02 eV on average (0.8% of the first layer's HSE06 gap). In 73 cases drawn at random, a wider search from another seed found a passivated form over 0.1 eV lower in r²SCAN for 21, by up to 3.44 eV (74% of its binding energy). In 69 cases, VASP's r²SCAN binding energy on the same structures differed by 0.03 eV on average (0.5%).", "notes": ["The passivated site is the clean stack's own, which was built round this H.", "In each charge the search preferred forms in which the passivant stays as a cap on that atom. One with other bonds can be lower.", "The lone interstitial: In HSE06's charge +1 it brings the new bond O182–H209. In HSE06's charge −1 it brings the new bond Si116–H209.", "Bare: In r²SCAN the search found a lower electronic state for charge −1, whose energy is given without a relaxation of its own.", "Bare: In charge 0 the atoms ended in different forms in HSE06 and r²SCAN, so part of their difference is one of structure.", "Bare: The defect may have further levels in its own layer's wider gap, since a charge whose orbital lies in the bands of Si₀.₇₅Ge₀.₂₅ can't be kept on it here.", "Bare: At a level outside the gap of Si₀.₇₅Ge₀.₂₅, one of the two charges would in time give its carrier to those bands. It stays at the defect here, since this thin cell's gap is wider or its own atoms hold it.", "With the passivant: No other charge was run, as no form had an orbital at the defect that could take one in that range. This cell can't show a shallow level.", "With the passivant: The defect may have further levels in its own layer's wider gap, since a charge whose orbital lies in the bands of Si₀.₇₅Ge₀.₂₅ can't be kept on it here."], "conventions": "Edges, levels and orbitals count from each functional's own valence edge of Si₀.₇₅Ge₀.₂₅, where that layer comes nearest to the bare defect, though a lone interstitial inside that layer counts from the edge at its own place. A built-in field makes that edge vary with depth, which moves any energy that changes the charge. A binding energy is what it takes to remove the passivant, and a reaction energy is negative where passivation gives energy off. An energy at an edge or at mid-gap has the Fermi level there in Si₀.₇₅Ge₀.₂₅, and each defect in its lowest held charge. Atoms keep their numbers in the clean stack, added ones follow those, and z runs across the layers. Each near atom is at its periodic image nearest the defect, so a bond may cross the cell's edge. An IAO charge is an atom's charge in our DFT code's intrinsic atomic orbitals.", "band_edges_eV": {"HSE06": {"Si₀.₇₅Ge₀.₂₅": {"valence": 0.0, "conduction": 0.91}, "amorphous SiO₂": {"valence": -4.18, "conduction": 3.29}}, "HISS": {"Si₀.₇₅Ge₀.₂₅": {"valence": 0.0, "conduction": 1.17}, "amorphous SiO₂": {"valence": -4.69, "conduction": 3.85}}, "TASK": {"Si₀.₇₅Ge₀.₂₅": {"valence": 0.0, "conduction": 0.84}, "amorphous SiO₂": {"valence": -3.93, "conduction": 4.56}}, "r²SCAN": {"Si₀.₇₅Ge₀.₂₅": {"valence": 0.0, "conduction": 0.57}, "amorphous SiO₂": {"valence": -3.56, "conduction": 2.8}}, "G₀W₀ from HSE06, in the bulk crystal, on HSE06's scale, with no like correction to the defect's levels": {"known_error": "G₀W₀'s edges aren't shown to be better than the hybrids'. It has no vertex terms or vibrations, its gap of Si is 1.41 eV, or 26% over the 1.12 measured at room temperature, and a start from r²SCAN made seven crystals' gaps 6 to 15% narrower.", "Si₀.₇₅Ge₀.₂₅": {"valence": -0.55, "conduction": 0.63}}}, "binding_energy_eV": {"against a free H atom": {"with both in charge 0": {"HSE06": 4.23, "HISS": 4.3, "r²SCAN": 4.21}, "at the valence edge": {"HSE06": 4.23, "HISS": 4.3, "r²SCAN": 4.21}, "at mid-gap": {"HSE06": 4.23, "HISS": 4.3, "r²SCAN": 4.21}, "at the conduction edge": {"HSE06": 4.23, "HISS": 4.3, "r²SCAN": 4.21}}, "against interstitial H, as found at one place 5.4 Å into the amorphous SiO₂": {"at the valence edge, where HSE06 gives that the charge +1": {"HSE06": 3.35, "r²SCAN": 3.56}, "at mid-gap, where HSE06 gives that the charge +1": {"HSE06": 3.8, "r²SCAN": 3.83}, "at the conduction edge, where HSE06 gives that the charge −1": {"HSE06": 3.64, "r²SCAN": 3.54}}}, "reaction_energy_at_mid-gap_eV": {"exchanging atoms with H₂ molecules": {"HSE06": -1.97, "HISS": -2.04, "r²SCAN": -1.88}}, "effect on the gap of Si₀.₇₅Ge₀.₂₅": {"bare, it is neutral across the gap; with the passivant, it is neutral across the gap": ["HSE06", "r²SCAN"], "bare, it has a deep level in the gap; with the passivant, it is neutral across the gap": ["HISS"]}, "lowest_held_charges_as_the_Fermi_level_rises_through_that_gap": {"bare": {"HSE06": ["0"], "HISS": ["+1", "0"], "TASK": ["0"], "r²SCAN": ["0"]}, "passivated": {"HSE06": ["0"], "HISS": ["0"], "r²SCAN": ["0"]}}, "charge_transition_levels_eV": {"bare": {"+1/0": {"HSE06": -0.17, "HISS": 0.01, "TASK": -0.55, "r²SCAN": -0.5}}, "passivated": "No deep level was found."}, "agreement_of_the_functionals": {"spread_of_the_binding_energy_at_mid-gap": "0.09 eV, or 2% of HSE06's binding energy", "all_give_the_reaction_with_the_elements_one_sign": true, "all_give_one_effect_on_the_gap": false}, "bare_at_mid-gap_in_HSE06": [{"charge": "0", "net_spin_moment_mu_B": 1, "atoms": [{"atom": "Si112", "bonds_angstrom": {"O195": 1.62, "O199": 1.626, "O151": 1.645}, "bond_angles_degrees": [105.6, 109.5, 112.3], "iao_charge": 1.4, "iao_charge_in_the_clean_stack": 1.59}], "largest_move_of_a_host_atom_angstrom": {"within 5 Å": 0.03, "beyond": 0.02}, "hirshfeld_spins": {"Si112": 0.7}, "hyperfine_couplings_MHz": [{"atom": "Si112", "isotope": "Si-29", "isotropic": -1169.2, "principal_values": [-1281.8, -1113.0, -1112.7]}, {"atom": "O199", "isotope": "O-17", "isotropic": -85.6, "principal_values": [-107.8, -75.2, -73.7]}, {"atom": "O195", "isotope": "O-17", "isotropic": -77.5, "principal_values": [-96.7, -68.5, -67.4]}, {"atom": "O151", "isotope": "O-17", "isotropic": -61.4, "principal_values": [-86.2, -49.5, -48.4]}], "localised_orbitals": [{"eV": -1.12, "spin": "up", "filling": 1.0, "share_on_the_near_atoms": 0.53, "largest_shares": {"Si112": 0.35, "O151": 0.06}}, {"eV": -1.08, "spin": "up", "filling": 1.0, "share_on_the_near_atoms": 0.4, "largest_shares": {"Si112": 0.26, "O151": 0.04, "O199": 0.04}}], "included_correction_for_periodic_images_eV": 0.0}], "passivated_in_HSE06": [{"charge": "0", "net_spin_moment_mu_B": 0, "atoms": [{"atom": "Si112", "bonds_angstrom": {"H113": 1.467, "O195": 1.614, "O199": 1.62, "O151": 1.637}, "bond_angles_degrees": [106.2, 108.6, 109.6, 109.8, 110.2, 112.4], "iao_charge": 1.59, "iao_charge_in_the_clean_stack": 1.59}, {"atom": "H113", "bonds_angstrom": {"Si112": 1.467}, "iao_charge": -0.18, "iao_charge_in_the_clean_stack": -0.18}], "distances_across_the_defect_angstrom": {"Si112–H113": 1.47}, "largest_move_of_a_host_atom_angstrom": {"within 5 Å": 0.01, "beyond": 0.0}, "included_correction_for_periodic_images_eV": 0.0, "near_atoms_angstrom": {"H113": [0.35, 0.59, -0.27], "Si112": [-0.35, -0.59, 0.27], "O199": [-1.42, -0.08, 1.38], "O195": [-1.12, -1.37, -0.91], "O151": [0.74, -1.64, 0.89], "Si130": [2.04, -2.38, 0.27], "O143": [2.94, -1.21, -0.42], "Si129": [-2.36, 0.73, 2.4], "Si121": [-1.83, -1.95, -2.22], "O178": [0.63, 3.48, 1.19], "O164": [1.56, -3.47, -0.82], "O145": [-1.72, -0.86, -3.41], "O162": [-1.74, 3.54, 0.01], "O202": [2.87, 2.3, 1.61], "O189": [-3.05, 2.03, 1.7], "O154": [-1.53, 1.21, 3.7], "O176": [-3.36, -2.27, -1.89], "Si142": [-0.46, 4.42, 0.46], "O160": [-1.11, -3.31, 3.14]}}], "hydrogen's_vibrations_in_r²SCAN": {"charge": "0", "stretches_with_only_that_bond's_atoms_moving_per_cm": [{"bond": "Si112–H113", "length_angstrom": 1.466, "with_H": {"harmonic": 2301, "anharmonic_fundamental": 2235}, "with_D": {"harmonic": 1656, "anharmonic_fundamental": 1621}}], "harmonic_modes_of_its_H_with_all_other_atoms_held_per_cm": [816, 852, 2264], "their_zero_point_energy_eV": {"H": 0.244, "D": 0.172}}, "run_times": ["r²SCAN relaxation in our DFT code, 32 runs (207 to 209 atoms): 37 to 636 s each on 16 vCPUs (AMD EPYC, Intel Xeon).", "search of the defect's forms with the learned potential PET-MAD, 4 runs (207 to 209 atoms): 154 to 643 s each on 16 vCPUs (AMD EPYC).", "r²SCAN single point with a search for lower states in our DFT code, 7 runs (207 to 209 atoms): 97 to 563 s each on 16 vCPUs (AMD EPYC, Intel Xeon).", "r²SCAN rough single points on the proposed forms in our DFT code, 8 runs (207 to 209 atoms): 17 to 132 s each on 16 vCPUs (AMD EPYC, Intel Xeon, Intel Xeon 6975P-C).", "HSE06 relaxation in our DFT code, 4 runs (207 to 208 atoms): 168 to 451 s each on 16 vCPUs (AMD EPYC).", "HSE06 single point with a search for lower states in our DFT code, 2 runs (208 atoms): 29 to 34 s each on one H100.", "HSE06 relaxation in our DFT code, 5 runs (207 to 209 atoms): 12 to 29 s each on one H200.", "HSE06 single point with a search for lower states in our DFT code, 6 runs (207 to 209 atoms): 29 to 36 s each on one H200.", "HISS single point with a search for lower states in our DFT code, 4 runs (207 to 208 atoms): 42 to 62 s each on one H200.", "TASK single point with a search for lower states in our DFT code, 4 runs (207 to 208 atoms): 91 to 146 s each on 16 vCPUs (AMD EPYC).", "r²SCAN relaxation in our DFT code (208 atoms): 9 s on one H100.", "relaxations with a learned potential, and not DFT, 7 runs (208 to 209 atoms): 7 to 17 s each on one shared H100.", "r²SCAN single point with a search for lower states in our DFT code (208 atoms): 11 s on one H100.", "HSE06 relaxation in our DFT code (208 atoms): 13 s on one H100.", "HISS single point with a search for lower states in our DFT code (208 atoms): 45 s on one H100.", "r²SCAN displacements of hydrogen in our DFT code (208 atoms): 487 s on 16 vCPUs (AMD EPYC 9755)."]}